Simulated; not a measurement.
{"formula": "Y2AuSb4", "space_group": "P-4m2", "property": "Mössbauer parameters", "of": {"nucleus": "197Au"}, "method": {"name": "r²SCAN+rVV10", "program": "dft", "known_error": "Those of linear gold(I) were 11 to 38% too small, and those of square-planar gold(III) up to 1.9 mm/s off, most of all where the measured one is near zero."}, "notes": ["Spin–orbit coupling is left out, which can move the gradients at and beside Au and Sb. In our tests it moved some heavy elements' by next to nothing, and Bi's in Bi₂Se₃ by over half.", "The line was fitted to shifts from −1.47 to +2.45 mm/s, so one outside that range may be further off."], "structure": {"cell": {"a": 4.363, "c": 9.632}, "sites": [["Y", "2g", 0, 0.5, 0.2428], ["Au", "1a", 0, 0, 0], ["Sb", "1c", 0.5, 0.5, 0.5], ["Sb", "1d", 0, 0, 0.5], ["Sb", "2g", 0, 0.5, 0.8379]], "relaxed_in": "r²SCAN+rVV10", "starting_structure": "a guess, made by putting other elements into a known structure and scaling its cell"}, "values": {"sites": {"Au": {"isomer_shift_mm_per_s": null, "quadrupole_splitting_mm_per_s": 0.61, "Vzz_1e21_V_per_m2": 5.72, "asymmetry": 0, "Vzz_axis": "along c"}}}, "ground_state": {"method": "r²SCAN+rVV10", "program": "dft", "energy_above_hull_meV_per_atom": 40, "magnetic_order": "none"}, "notes_on_the_results": {"notes": ["The parameters are for atoms at rest. Velocities are for the γ ray of 77.3 keV. The splitting has the sign of eQVzz, for the ground level's tabulated quadrupole moment Q of +547 mb (Stone, IAEA, INDC(NDS)-0833, 2021).", "At Au the isomer shift comes out as +2.93 mm/s.", "By Löwdin's projections in the DFT code, Au's d orbitals hold 9.60 electrons, and dxy + dx²−y² − (dxz + dyz)/2 − dz² is +0.01, with z along the axis of Vzz. These counts move charge from anions to cations, so they compare only between sites with like neighbours, and to about 0.03 electron. A positive imbalance makes Vzz more positive, but uneven p orbitals, which aren't counted, often outweigh it.", "The isomer shift is against a source in Pt, from the density at the nucleus by a straight line that is fitted to the measured shifts of 12 sites. It misses those by nearly a fifth of their range, so the shift isn't given as a value."]}, "run_times": {"this_property": ["r²SCAN+rVV10 single point with electric field gradients (7 atoms, 2,028 k-points): 96 s on 4 vCPUs (Intel Xeon).", "r²SCAN+rVV10 single point with electric field gradients on a coarser k-mesh as a check (7 atoms, 1,024 k-points): 54 s on 4 vCPUs (Intel Xeon).", "r²SCAN+rVV10 single point (7 atoms, 486 k-points): 37 s on 4 vCPUs (AMD EPYC).", "Together these used 12 vCPU-minutes."]}}